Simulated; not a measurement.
{"formula": "Pd2Cu3Ga8", "space_group": "Cmmm", "property": "relaxed structure and formation energy", "method": {"name": "r²SCAN", "program": "dft", "known_error": "On alloys and other crystals with few anions or none in our tests, it missed measured formation enthalpies by 0.05 eV per atom and volumes by 1.5% on average. Its competing phases and elements may have used any of our builds. Put on one zero, their energies agreed within 0.13 meV per atom in nine of ten, but about one magnetic run in fifty ended in another state."}, "notes": ["DFT took every step of the relaxation. No distortion of lower symmetry was looked for, except any that an order of spins or orbitals brings, so the crystal may be unstable against one.", "The hull is built from a list of measured and predicted phases of these elements, in the same method. Most of those were relaxed by a learned potential and then loosely by DFT, which in a few left the potential's cell as it was.", "In our tests the cohesive energies of 22 transition metals missed by 0.4 eV per atom on average, and a compound carries its elements' errors in proportion.", "The states at the Fermi level are averaged over about 0.1 eV.", "A label such as Cu1 counts that element's sites, in the structure's order.", "The formation energy is relative to fcc Pd (ferromagnetic in r²SCAN, unlike the real metal; the moments lower that metal by about 10 meV per Pd atom), fcc Cu and α-Ga.", "Our list of phases has no other structure of this formula, so none was compared."], "structure": {"cell": {"a": 8.138, "b": 12.735, "c": 3.948}, "sites": [["Pd", "4i", 0, 0.2668, 0], ["Cu", "2a", 0, 0, 0], ["Cu", "4h", 0.2285, 0, 0.5], ["Ga", "4j", 0, 0.1388, 0.5], ["Ga", "4j", 0, 0.3961, 0.5], ["Ga", "8p", 0.2428, 0.1286, 0]], "relaxed_in": "r²SCAN", "before_relaxation": {"source": "a calculated one from the Alexandria database", "space_group": "P2/m", "cell": {"a": 7.479, "b": 4.094, "c": 7.636, "beta": 113.02}, "sites": [["Pd", "2m", 0.2623, 0, 0.7282], ["Cu", "1a", 0, 0, 0], ["Cu", "2n", 0.2305, 0.5, 0.224], ["Ga", "2m", 0.1217, 0, 0.3693], ["Ga", "2m", 0.3727, 0, 0.1113], ["Ga", "2n", 0.1412, 0.5, 0.8586], ["Ga", "2n", 0.3904, 0.5, 0.6033]]}}, "values": {"formation_energy_eV_per_atom": -0.227, "energy_above_hull_meV_per_atom": 45, "cohesive_energy_eV_per_atom": 3.5, "band_gap_eV": 0.0, "states_at_fermi_level_per_eV_per_atom": 0.3, "unenhanced_sommerfeld_coefficient_mJ_per_K2_per_mol_of_atoms": 0.72, "density_g_per_cm3": 7.8, "volume_Å3_per_atom": 15.74, "magnetic_order": "none", "dimensions_of_bonding": 3, "is_polar": false, "nearest_neighbours_Å": {"Pd–Ga": 2.48, "Cu–Ga": 2.57}, "neighbours": {"Pd": "8 Ga at 2.48 to 2.65 Å [cube]", "Cu1": "8 Ga (4 at 2.57 and 4 at 2.65 Å) and 4 Cu at 2.71 Å [cuboctahedron]", "Cu2": "8 Ga (6 at 2.57 and 2 at 2.58 Å) and 2 Cu at 2.71 Å", "Ga1": "2 Pd at 2.56 Å, 4 Cu (2 at 2.57 and 2 at 2.65 Å) and 5 Ga (4 at 2.80 and 1 at 3.28 Å)", "Ga2": "2 Pd at 2.57 Å, 2 Cu at 2.58 Å and 6 Ga (1 at 2.65, 4 at 2.89 and 1 at 3.28 Å)", "Ga3": "2 Pd at 2.48 and 2.65 Å, 3 Cu at 2.57 Å and 5 Ga (2 at 2.80, 2 at 2.89 and 1 at 3.09 Å)"}, "shortest_distances_of_other_pairs_Å": {"Pd–Cu": 3.4, "Pd–Pd": 3.95}, "lowest_mixture_of_other_formulas": [{"formula": "PdCu3Ga8", "space_group": "Pm-3m", "share_of_atoms": 0.692, "formation_energy_eV_per_atom": -0.19, "structure_is_from": "Alexandria"}, {"formula": "PdGa", "space_group": "P2_13", "share_of_atoms": 0.192, "formation_energy_eV_per_atom": -0.656, "structure_is_from": "the Materials Project"}, {"formula": "CuGa", "space_group": "C2/m", "share_of_atoms": 0.115, "formation_energy_eV_per_atom": -0.116, "structure_is_from": "our own calculations"}], "energy_above_that_mixture_meV_per_atom": 45}, "notes_on_the_results": {"notes": ["The crystal's relaxation began in space group P2/m with 13 atoms in the primitive cell, and ended within 0.03 Å of the higher symmetry of space group Cmmm.", "No lower state came from starting with parallel spins."]}, "run_times": {"relaxation_and_ground_state": ["The learned potential PET-MAD, first guess at the structure, which DFT may not use (13 atoms): 11 s on 4 vCPUs (AMD EPYC).", "r²SCAN single point, 4 runs (13 atoms): from 19 s (48 k-points, spin-polarised) to 23 s (144 k-points, light settings) on 4 vCPUs (Intel Xeon), summing to 82 s.", "r²SCAN single point, 4 runs (13 atoms, 144 k-points, spin-polarised, light settings): 5 to 10 s each on 16 vCPUs, summing to 29 s.", "r²SCAN relaxation, 5 runs (13 atoms): from 21 s (180 k-points, 8 steps) to 57 s (200 k-points, 9 steps) on 16 vCPUs (Intel Xeon), summing to 3.4 min.", "r²SCAN single point with band energies (13 atoms, 210 k-points, bands at 324 k-points): 17 s on 16 vCPUs (AMD EPYC).", "Together these used 73 vCPU-minutes."]}}